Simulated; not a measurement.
{"formula": "BaAg2In4", "space_group": "Cmmm", "property": "electric field gradients and quadrupole couplings", "method": {"name": "r²SCAN", "program": "dft", "known_error": "In our tests on 74 crystals, 83 quadrupole couplings of various elements lay typically 10% from the measured ones, and within 25% four times in five, though small ones can be far off."}, "notes": ["The gradients are for atoms at rest. Vzz is the tensor's principal value of largest size. A coupling is the size of eQVzz/h, for the isotope's tabulated quadrupole moment Q (Stone, IAEA, INDC(NDS)-0833, 2021). A site's number counts its element's sites in the structure's order.", "Spin–orbit coupling is left out, which can move the gradients at and beside In. In our tests it moved some heavy elements' by next to nothing, and Bi's in Bi₂Se₃ by over half."], "caution": "Some of these results are doubtful; see the notes after them.", "values": {"sites": {"Ba": {"Vzz_1e21_V_per_m2": 4.07, "asymmetry": 0.06, "isotope": "137Ba", "quadrupole_coupling_size_MHz": 23.3, "highest_NQR_line_MHz": 11.6}, "Ag": {"Vzz_1e21_V_per_m2": -3.54, "asymmetry": 0.24}, "In1": {"Vzz_1e21_V_per_m2": 6.2, "asymmetry": 0.77, "Vzz_axis": "along a", "isotope": "115In", "quadrupole_coupling_size_MHz": 116, "highest_NQR_line_MHz": 18.3}, "In2": {"Vzz_1e21_V_per_m2": 3.87, "asymmetry": 0.38, "Vzz_axis": "along c", "isotope": "115In", "quadrupole_coupling_size_MHz": 72.2, "highest_NQR_line_MHz": 11.9}}}, "structure": {"cell": {"a": 4.808, "b": 16.506, "c": 4.688}, "sites": [["Ba", "2a", 0, 0, 0], ["Ag", "4j", 0, 0.4167, 0.5], ["In", "4i", 0, 0.3141, 0], ["In", "4j", 0, 0.18, 0.5]], "relaxed_in": "r²SCAN", "starting_structure": "a calculated one from the Alexandria database"}, "ground_state": {"method": "r²SCAN", "program": "dft", "energy_above_hull_meV_per_atom": 92, "magnetic_order": "none"}, "notes_on_the_results": {"notes": ["At In2, a coarser mesh of k-points changes the gradient by 6%.", "By Löwdin's projections, In1's p orbital along the axis of Vzz holds 0.59 electrons, and the two across it 0.71 each on average; In2's p orbital along the axis of Vzz holds 0.58 electrons, and the two across it 0.67 each on average. These counts move charge from anions to cations, so they compare only between sites with like neighbours, and to about 0.03 electron. In our tests an imbalance of under 0.2 electron followed the gradient poorly.", "At Ba and Ag, a coarser mesh of k-points may change the gradient by up to a quarter, or by 0.04 × 10²¹ V/m² where it is small."]}, "run_times": {"this_property": ["r²SCAN single point with electric field gradients, 2 runs (7 atoms): 16 s (1,080 k-points) and 27 s (2,240 k-points) on 16 vCPUs (Intel Xeon).", "r²SCAN single point (7 atoms, 480 k-points): 48 s on 4 vCPUs (Intel Xeon).", "Together these used 15 vCPU-minutes."]}}